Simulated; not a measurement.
{"formula": "C8H12CdN6S4", "space_group": "P2_1/c", "property": "point defect", "of": {"defect": "C vacancy", "site": ["C", "4e", 0.4761, 0.6241, 0.9454]}, "method": {"name": "r²SCAN+rVV10 supercell at one k-point, searched from several starting structures in PBEsol, corrected for its size, and set against HSE06's band edges", "program": "VASP 6.6.1, with our DFT code for the band edges and the permittivity, and pydefect 0.10.1 for the correction"}, "notes": ["Only the nearest neighbours are listed, so longer bonds may be left out.", "The remaining notes are on the crystal's structure and ground state.", "The gap in r²SCAN+rVV10 is typically 20 to 30% too narrow, by our tests."], "caution": "Some of these results are doubtful; see the notes after them.", "values": {"stable_charges": null, "transition_levels": null, "formation_energy_with_fermi_level_at_valence_band_top_eV": null, "formation_energy_with_fermi_level_in_mid_gap_eV": null}, "structure": {"cell": {"a": 6.069, "b": 10.457, "c": 11.751, "beta": 99.11}, "sites": [["Cd", "2a", 0, 0, 0], ["C", "4e", 0.0638, 0.1445, 0.2654], ["C", "4e", 0.4045, 0.0157, 0.6042], ["C", "4e", 0.4547, 0.0988, 0.8866], ["C", "4e", 0.4761, 0.6241, 0.9454], ["N", "4e", 0.0534, 0.1013, 0.3567], ["N", "4e", 0.2773, 0.068, 0.9036], ["N", "4e", 0.3038, 0.5708, 0.0092], ["H", "4e", 0.1883, 0.5183, 0.9519], ["H", "4e", 0.2214, 0.6434, 0.0438], ["H", "4e", 0.2714, 0.0524, 0.6471], ["H", "4e", 0.3936, 0.6856, 0.8769], ["H", "4e", 0.409, 0.1809, 0.4941], ["H", "4e", 0.4823, 0.0414, 0.3346], ["S", "4e", 0.0827, 0.207, 0.14], ["S", "4e", 0.3038, 0.647, 0.643]], "relaxed_in": "r²SCAN+rVV10", "starting_structure": "a measured one from the Crystallography Open Database"}, "ground_state": {"method": "r²SCAN+rVV10", "program": "our DFT code", "energy_above_hull_meV_per_atom": 185, "magnetic_order": "none"}, "notes_on_the_results": {"notes": ["Charges from +2 to −2 were calculated, in a supercell of 124 atoms whose images lie 12.1 Å apart. There, at one mean-value k-point, away from Γ, VASP relaxed 18 defect structures with PBEsol, and then, with r²SCAN+rVV10, the best at each charge that the defect held. A relaxation stops, often at its first step in the second functional, once it is predicted to gain under 4 meV more in the first or 8 meV in the second, and that gain is counted. One that runs out of steps may have up to 50 meV left. The size correction (after Kumagai and Oba) uses a static permittivity of 5.3 to 6.1 by axis. Of two sites it is on the one that is lowest at a charge of 0, by 0.06 eV in PBEsol. Its other charges were started only there, and on another site its levels may differ. Of the four sites that C has, only three were calculated.", "The band edges are HSE06's, by our DFT code, 4.9 eV apart. Aligned by the mean electrostatic potential, HSE06's valence-band top lies 0.38 eV below r²SCAN+rVV10's, and its conduction-band bottom 0.38 eV above r²SCAN+rVV10's, whose gap is 4.09 eV with the supercell's settings. Unless it is said below, a deep level stays put while those edges move, so its depth changes by that edge's shift.", "The defect's levels aren't settled, since at a charge of +2 and −2 the whole cell rearranged. Started from the same rearrangement, the perfect supercell gains nothing that matters in PBEsol, so the rearrangement is the defect's own, and reaches too far for this cell.", "The study goes on without counting those runs of the defect, so none of the numbers below is settled. That leaves no calculated state at a charge of +2, though one there may be stable. It may lie far lower, so any formation energy below may be far too high, and any charge beyond those that were calculated is a guess. The states that are counted give no level in the gap.", "At a charge of 0, one H atom nearby moves 1.5 Å, into the empty site, and then has 1 N at 1.02 Å, while 2 other H atoms move 0.8 to 1.3 Å, and 4 atoms have between them formed 1 H–N bond of 1.02 Å and 1 C–H bond of 1.09 Å.", "Formation energy, not settled: −0.06 eV with the Fermi level in mid-gap (−0.06 eV at the valence-band top and −0.06 eV at the conduction-band bottom), with a chemical potential, counted from the element at 0 K, of 0.00 eV for C, in equilibrium with elemental C and solid C₃H₆N₆. By these energies the crystal can't form from H₂ and N₂ at 1000 K and 1 bar (−0.71 eV for H and −1.03 eV for N), so, of the growths that its competing phases allow, the one that needs the least of those gases is taken, whether or not it is the best. Where the energy is below zero, the defect would form until it had moved the Fermi level. These energies put the crystal 185 meV per atom above its competing phases of other formulas, so it is taken as level with them, which narrows the chemical potentials' range or fixes them.", "At a charge of +2 and −2 at least one starting structure didn't settle, or rearranged the whole cell, and is left out. It didn't settle on every site, so a lower one may have been missed.", "These further numbers aren't settled. States at a charge of +2 and −2 aren't counted, since the whole cell rearranged. If they are counted, then by r²SCAN+rVV10's own states, at +2, 0, −1 and −2, (0/−2) lies 0.35 eV below the conduction-band bottom, and the uncounted state at a charge of +2 misses being stable by 0.42 eV."], "on_the_method": {"known_error": "This sort of defect wasn't checked systematically, but donors' levels deeper than 0.1 eV were 0.4 eV from measured ones on average, and anion vacancies' 0.6 eV; formation energies were 0.5 eV off for Schottky and Frenkel pairs, nearly all in halides, and a like calculation of neutral oxygen vacancies was 0.8 eV off."}}, "run_times": {"this_property": ["Our DFT code, r²SCAN single point, 2 runs (62 atoms): 9 s (16 k-points) and 17 s (54 k-points) on 16 vCPUs (AMD EPYC).", "Our DFT code, r²SCAN single point with band energies, 4 runs (62 atoms): from 9 s (36 k-points, bands at 4 k-points) to 31 s (16 k-points, bands at 51 k-points) on 16 vCPUs (AMD EPYC), summing to 72 s.", "Our DFT code, HSE06 single point with band energies (62 atoms, 12 k-points, bands at 4 k-points): 2.1 min on 32 vCPUs (AMD EPYC).", "Our DFT code, r²SCAN DFPT Γ-point phonons, permittivity and Born charges with their ground state (62 atoms, 16 k-points, further k-points of its own for the field's response): 3.6 min on 16 vCPUs (Intel Xeon).", "pydefect, finite-size charge corrections, 20 runs: 2 to 4 s each on 4 vCPUs, summing to 55 s.", "Its runs, timed or not, include those on the perfect crystal, and any on an element, but not those behind its hull of competing phases."]}}